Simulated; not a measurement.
{"formula": "K2CuF8", "space_group": "C2/m", "property": "relaxed structure and formation energy", "method": {"name": "r²SCAN", "program": "dft", "known_error": "On oxides and halides in our tests, it missed measured formation enthalpies by 0.07 eV per atom and volumes by 1% on average. Its competing phases and elements may have used any of our builds. Put on one zero, their energies agreed within 0.13 meV per atom in nine of ten, but about one magnetic run in fifty ended in another state."}, "notes": ["A learned potential took the relaxation's first steps, and DFT finished it. No distortion of lower symmetry was looked for, except any that an order of spins or orbitals brings, so the crystal may be unstable against one.", "The hull is built from a list of measured and predicted phases of these elements, in the same method. Most of those were relaxed by a learned potential and then loosely by DFT, which in a few left the potential's cell as it was.", "In our tests the cohesive energies of 22 transition metals missed by 0.4 eV per atom on average, and a compound carries its elements' errors in proportion.", "A label such as F1 counts that element's sites, in the structure's order.", "The formation energy is relative to bcc K, fcc Cu and F₂ molecules.", "Our list of phases has no other structure of this formula, so none was compared.", "r²SCAN can choose the wrong magnetic order, or give one to a crystal that really has none."], "caution": "Some of these results are doubtful; see the notes after them.", "structure": {"cell": {"a": 10.052, "b": 5.389, "c": 6.974, "beta": 116.49}, "sites": [["K", "4i", 0.2475, 0, 0.7241], ["Cu", "2a", 0, 0, 0], ["F", "4i", 0.1562, 0, 0.293], ["F", "4i", 0.4827, 0, 0.39], ["F", "8j", 0.0956, 0.231, 0.9304]], "relaxed_in": "r²SCAN", "before_relaxation": {"source": "a calculated one from the Alexandria database", "space_group": "C2/m", "cell": {"a": 10.36, "b": 5.513, "c": 7.031, "beta": 116.44}, "sites": [["K", "4i", 0.2466, 0, 0.7251], ["Cu", "2a", 0, 0, 0], ["F", "4i", 0.1554, 0, 0.2962], ["F", "4i", 0.4822, 0, 0.3874], ["F", "8j", 0.0954, 0.2302, 0.9299]]}}, "values": {"formation_energy_eV_per_atom": -1.772, "energy_above_hull_meV_per_atom": 46, "cohesive_energy_eV_per_atom": 2.92, "band_gap_eV": 0.58, "gap_is_direct": true, "least_direct_gap_eV": 0.58, "density_g_per_cm3": 2.88, "volume_Å3_per_atom": 15.37, "magnetic_order": "ferromagnetic", "kind_of_order_is_decided_in_this_method": false, "net_moment_μB_per_formula_unit": 1.0, "dimensions_of_bonding": 3, "is_polar": false, "nearest_neighbours_Å": {"F–F": 1.41, "Cu–F": 1.77, "K–F": 2.65}, "neighbours": {"K": "8 F at 2.65 to 3.15 Å [4 more F at 3.41 to 3.45 Å]", "Cu": "6 F (4 at 1.77 and 2 at 1.94 Å) [CuF₆ octahedron]", "F1": "1 Cu at 1.94 Å and 3 K (1 at 2.72 and 2 at 2.88 Å)", "F2": "1 F at 1.41 Å and 1 K at 3.15 Å", "F3": "1 Cu at 1.77 Å and 2 K at 2.65 and 2.81 Å"}, "shortest_distances_of_other_pairs_Å": {"K–Cu": 3.61}, "lowest_mixture_of_other_formulas": [{"formula": "K2CuF6", "space_group": "I4/mmm", "share_of_atoms": 0.818, "formation_energy_eV_per_atom": -2.211, "structure_is_by_analogy": true}, {"formula": "F2", "space_group": "C2/c", "share_of_atoms": 0.182, "formation_energy_eV_per_atom": -0.048, "structure_is_from": "the Materials Project"}], "energy_above_that_mixture_meV_per_atom": 46}, "notes_on_the_results": {"notes": ["Another state ties with parallel spins, which are shown by convention.", "The lowest orders that were compared lie within 1 meV per magnetic atom of each other, so in this method the crystal would order only below about 10 K, if at all, unless other pairs of spins couple more strongly.", "The relaxed crystal is itself among the listed phases, one from Alexandria.", "The magnetic order is undecided, since the lowest states are too close to rank with confidence.", "The gap depends on the order: in r²SCAN and on the same k-points, another state, with opposed spins and no net moment, has a gap that is 0.12 eV wider.", "The band gap is direct, at the zone-boundary point k = (0.5, 0.5, 0). Both edges of the gap belong to the majority spin. The valence bands are as high at a point near k = (0.05, 0.51, 0.44), to within 0.01 eV. Here k is in the reciprocal axes of the conventional cell.", "Without a U, the gap in r²SCAN of a compound with moments on an open d shell can be several times too narrow."]}, "run_times": {"relaxation_and_ground_state": ["The learned potential PET-MAD, first guess at the structure, which DFT may not use (11 atoms): 15 s on 4 vCPUs (AMD EPYC).", "r²SCAN single point, 4 runs (11 atoms): from 11 s (120 k-points, light settings) to 19 s (60 k-points, spin-polarised) on 4 vCPUs (Intel Xeon), summing to 61 s.", "r²SCAN single point, 6 runs (spin-polarised): from 4 s (22 atoms, 64 k-points, light settings) to 17 s (11 atoms, 240 k-points) on 16 vCPUs, summing to 64 s.", "r²SCAN relaxation, 4 runs (spin-polarised): from 13 s (11 atoms, 240 k-points, 2 steps) to 50 s (22 atoms, 120 k-points, 2 steps) on 16 vCPUs (Intel Xeon), summing to 1.8 min.", "r²SCAN single point with band energies, 2 runs (11 atoms, 240 k-points, spin-polarised): 12 s (bands at 39 k-points) and 28 s (bands at 218 k-points) on 16 vCPUs (Intel Xeon).", "Together these used 62 vCPU-minutes."]}}